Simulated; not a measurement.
{"film": "RhSi", "face": "MnP-type RhSi(011)", "precursor": "Rh(C2H4)2Cp", "co_reactants": ["SiH4", "H2"], "abbreviations": {"CpH": "cyclopentadiene, C5H6", "Cp": "cyclopentadienyl, C5H5"}, "about": "A calculated cycle of thermal atomic layer deposition (ALD), in growth on one face of the film itself, so it says nothing of nucleation on another material. Its values are calculated, and use a measurement only where they say so. The precursor and the process may never have been tried, and volatility wasn't calculated. * marks an adsorbed species, (g) a gas and (s) a solid. Formulas show which atoms are joined, and no multiple bonds.", "caveat": "In rev-vdW-DF2's tests of this slab with Cl, CO and an adatom, a finer k-mesh than the energies' moved an energy of adsorption by up to 0.02 eV (1.2%), and more held layers by 0.05 eV (3.8%), where the percentages are of those energies' mean size. The film is taken to be this form of the crystal, though it may grow in another, or be amorphous.", "series": ["Thermal ALD on MnP-type RhSi(011) with SiH4 and then H2, in which the metal's precursor changes", "Thermal ALD on MnP-type RhSi(011) from Rh(C2H4)2Cp, in which the co-reactant changes", "Thermal ALD from Rh(C2H4)2Cp and SiH4 and then H2, in which the film or its face changes"], "conditions": "Rh(C2H4)2Cp at 10 Pa for 2 s, then SiH4 at 100 Pa for 10 s, then H2 at 100 Pa for 10 s, each followed by 5 s in vacuum.", "method": {"slab": "The slab was cut from the crystal at rev-vdW-DF2's lattice (a = 5.570, b = 3.107, c = 6.393 Å), and is 7.0 Å thick, with its lowest 50% of atoms held and Si outermost. In rev-vdW-DF2 it had the lowest surface energy of 38 endings of 9 low-index faces that aren't polar, each in its smallest cell, at chemical potentials midway between those of the film's equilibria with its two neighbouring solids.", "dft": "Plane-wave PAW DFT in our DFT code. Each adsorbed fragment and each step was calculated alone on a slab about 11 to 14 Å wide. Learned potentials proposed poses and paths, and rev-vdW-DF2 gave the structures and the adsorbates' harmonic vibrations. r²SCAN+rVV10, optB88-vdW and RPBE are single points on those. optB88-vdW is close kin to rev-vdW-DF2, so their agreement shows little. RPBE has no dispersion, and can leave a molecule unbound on those structures, which acts as a false barrier to its landing, so its kinetics means little for bulky precursors.", "network": "The steps were listed by rule: the loss of each ligand, the scissions of small fragments, chosen transfers of H and of ligands, and the ways to volatile products. A step outside that list may be faster. A metal complex or silane that any of our cycles doses is taken only in the pose in which it lands, even where a step makes it on the face. Some have a form that is lower by 0.2 to about 2 eV, so such a step can be far too slow. A larger ligand breaks down only by the one or two routes that a rough search with the learned potential PET-MAD found easiest, and takes H in one order. That choice matters: for one Ru precursor, adding other cycles' carbon fragments cut the growth 7 to 600 times, and the precursor's own deposition thousands of times.", "rates": "Harmonic transition-state theory, on the adsorbates' own modes less a saddle's lowest, with those under 50 cm⁻¹ raised to that, and ideal gases with their full entropy. There's no tunnelling, and equivalent paths count once. Diffusion and a molecule's landing in its adsorbed state are assumed to have no barrier. An atom joins or leaves a solid, with no barrier, as a bare adatom. On a flat face a lone one usually lies well above the solid, so the last ligand may leave more easily at a real step or island. A metal atom can also do so with one of the face's O, as at a kink, and in a further run with one halogen. Either can give etching, which may or may not be real. Where DFT's layers of a compound film's own elements, or of Al or Zn, gather into islands, atoms also pass straight between those and the solids, which can speed etching as well as growth, though a step's values are a lone adatom's. Other atoms first have to leave theirs.", "simulation": "Our own mean-field rate equations, with 15 sites a nm² and nothing fitted to measurements, ran from the clean face for up to 100 cycles. Residues can go on building up for thousands, so even a growth that isn't marked as still changing may later fall, or stop. By-products never return, one with a metal, Si or B but no C or H leaves no faster than its vapour pressure in that functional allows (where it isn't also a reactant, and the calculated solids and 100 Pa of O2 can make it up; RPBE's is often many powers of ten above the others', and can give false etching), and the face keeps its structure. In a cycle, residues stay on top and block the face, and a solid that their chemical potentials favour is only noted. The precursor was also run by itself, on the steps that all its cycles on this face share, and once more with its metal's carbides, nitrides, oxides and phosphides free to grow and one atomic layer of the film within reach. Any carbon of its own can also become graphite, with no barrier, in a third such run, and in no other. In those three its own O, and its N except on a nitride, are crowded as its other fragments are. No other solid has a surface of its own, so the model can miss the growth of an oxide that ends a real window. The cycles ended sooner only where they repeated exactly, or were very slow to integrate. Any others are marked as still changing if their deposit varied by over 5% plus 0.005 atoms a nm² in the last 30, unless they swing. A swing's mean can depend on the time steps. The metal and each calculated compound of the film's two elements can grow, with no barrier to nucleation or to mixing, though a bare metal atom reaches a compound only through its pure solid, and one atomic layer of the earlier film can react in each cycle, or in the whole of a reactant's run by itself. Many windows rest on that depth. Si or B that nothing takes up stays adsorbed, so its dose limits itself by assumption. Bare foreign adatoms that are under 1e-20 a site name no solid, unless the face also holds islands of them, or bare carbon chains.", "crowding": "A fragment's binding weakens as in DFT's layers of it, or of one with the same two or more atoms other than H, and steeply beyond the densest, which a small cell can make too sharp for a large ligand. Any other, and NH3, is raised by the layer's spreading pressure times its van der Waals footprint, and if it's volatile by at most its binding. Any attraction in DFT's layers is left out, unless single atoms gather into islands. A gas with a calculated vapour pressure counts as volatile above 1e-4 Pa, a sharp switch that can itself start or stop the growth. Only this cycle's own layers lend their curves, so another cycle on this face may crowd the same fragment differently. A molecule that may lie on top of the layer takes almost no room, so one that evaporates slowly can pile up past a layer. A metal complex's saddle is raised as its reactants are, and any other by the mean of its two sides. There are no hydrogen bonds between unlike species, so NH3 and H2O are hindered too much. In 5678 of our rev-vdW-DF2 calculations of a fragment or a saddle in a layer of another, made after this rule was chosen, the mean rise was 0.52 eV, and 0.80 eV by this rule, whose mean error was 0.50 eV (77% of the rises' mean size). 40% of those layers were of O, CO, Cl or F, and 75% on pure metals. A full layer can jam, since a step's products need their whole size in it, which can give a false lack of growth. Growth can be very sensitive to those sizes: making one residue 7% smaller cut one cycle's a hundredfold, and giving fragments that differ only in H their own sizes, in place of one, moved some onsets by over 200 K, in several functionals alike. The model also assumes that H crowds only H, that bare metal atoms crowd only each other, that a co-reactant's own O, N, halogen, Si, B, Al or Zn species crowd only each other (but for O beside a halide or oxide precursor), and that all the rest crowd each other. In DFT's layers those groups do crowd each other. The assumption stands in for a real layer's defects and for reactions on top of it, so the groups' amounts can add up to more than a real face holds. One further run has a single group. Where a layer was calculated in two cells, and its lone fragment binds more strongly in the wider one than in the narrower, that gain is left out, as is any smaller repulsion."}, "checks_against_measurements": ["This model missed our pass mark against published processes (70% of each outcome right, and temperatures within 50 K, better than guessing their median and 75% in order). So did an earlier version, whose cases guided its changes. It ran at its own doses, on flat faces, and is fitted to no case, but wasn't built blind to any. Growth counted, self-limited or not, at any temperature that the paper tried, unless one foreign solid stayed favoured. The figures are rev-vdW-DF2's. Its new cases are too few for a pass. Of 6 processes that grew the metal, it grew it in 3, but all of those are just old cases with one more dose. In 6 that grew an oxide or a nitride, it grew no metal, but nothing else either. For 7 precursors, its temperatures of decomposition were a mean 219 K from the published ones (42% of the absolute temperature; +162 K with its sign), or 120 K (23%; +40 K) if their carbon can become graphite, against 85 K for guessing their median. Many of the published ones are only upper bounds, and one is disputed. On the old cases, which are no test of the changes, it grew the metal in 19 of the 24 that did (RPBE in 4, and rev-vdW-DF2 in 2 if every adsorbate crowds every other), and wrongly in 3 of the 11 that didn't. It was off by 78 K (16%; +58 K) in 18 lowest reported temperatures of growth, against 47 K for guessing, and by 267 K (50%; +255 K) in 8 of decomposition, or 126 K (24%; +37 K) with graphite, against 86 K. Temperatures outside 50 to 650 °C count as those ends, and without graphite 9 of the 15 precursors didn't decompose below 650 °C. Most of the processes that grew the metal burn the ligands of Ru, Rh or Ir, and none confirms the model's growth from a chloride, or of a silicide or an aluminide.", "Against the tabulated enthalpies of 26 whole reactions of 12 precursors (halides, carbonyls and RuO₄), for each molecule of precursor, the mean absolute error was 1.57 eV (47% of the mean size) in rev-vdW-DF2, 1.59 (47%) in r²SCAN+rVV10, 1.94 (57%) in optB88-vdW and 1.76 (52%) in RPBE. Every one was too far uphill in every method, so the methods' spread doesn't show this error. VASP repeated three of them in all but RPBE, and was a further 0.05 to 0.36 eV uphill (2% to 13% of the error). In rev-vdW-DF2, 93 differences between them of over 0.3 eV (5.1 on average) were 15% off, and 95% had the right sign. So rev-vdW-DF2 missed our pass mark (0.5 eV and 15%). For 3 that burn two precursors' ligands, the mean absolute error was 5.53 eV (8.9% of the mean size) in rev-vdW-DF2, 4.46 (7.1%) in r²SCAN+rVV10, 5.67 (9.1%) in optB88-vdW and 4.88 (7.8%) in RPBE. So rev-vdW-DF2 missed our pass mark (the same).", "Against 15 barriers of small molecules on Ru, Rh, Ir and NiAl, derived from measurements (three are those of functionals that match molecular beams, one of them RPBE), the mean absolute error was 0.41 eV (46% of the mean size) in rev-vdW-DF2, 0.50 (55%) in r²SCAN+rVV10, 0.35 (39%) in optB88-vdW and 0.16 (18%) in RPBE. On average rev-vdW-DF2 put the 7 from the gas 0.56 eV (77%) too low, the 5 splittings on the surface 0.29 eV (31%) too low and the 3 recombinations 0.28 eV (22%) too high. In rev-vdW-DF2, 29 differences between them of over 0.2 eV (0.87 on average) were 58% off, and 86% had the right sign. So rev-vdW-DF2 missed our pass mark (0.2 eV and 25%, with differences under 50% off and 85% right in sign). RPBE met it. Trends between faces are barely tested. No measured case had a halogen, a precursor or a large ligand, or was on Mo or a silicide.", "Against 9 binding energies of H, O and small molecules on Ru, Rh and Ir, derived from measurements, the mean absolute error was 0.33 eV (29% of the mean size) in rev-vdW-DF2, 0.49 (43%) in r²SCAN+rVV10, 0.33 (29%) in optB88-vdW and 0.29 (25%) in RPBE. In rev-vdW-DF2, all of them were too strong. RPBE's error is mostly that of NH₃ and two alkanes, which it binds too weakly or not at all. In rev-vdW-DF2, 7 differences between them of over 0.2 eV (0.61 on average) were 25% off, and 100% had the right sign. So rev-vdW-DF2 missed our pass mark (0.2 eV and 25%, with differences under 50% off and 85% right in sign). Trends between faces are barely tested. No measured case had a halogen, a precursor or a large ligand, or was on Mo or a compound."], "this_network": {"fragments": 49, "steps": {"with a saddle": 65, "with an estimated top": 2}, "layers": 13}, "how_steps_are_given": "Each functional's list is the reaction energy and the barrier (electronic, in eV), and log10 of the rate constant per second at 200, 300 and 400 °C. All are for the bare face, and count from reactants that lie apart, so crowding changes them. A rate is the constant times each reactant's coverage, and a landing's is for one site at its dose's pressure. The bonds and the prefactor are rev-vdW-DF2's, and the prefactor goes with the electronic barrier at 300 °C. The lists of fastest steps rank only scissions, chosen transfers and desorption, and not additions or most other reverse steps, which may be faster.", "cycle": {"simulation": "rev-vdW-DF2's at 350 °C", "outcome": "self-limited growth", "its last cycle's balance for each Rh atom, to two figures, without traces but with side reactions, which an endless supply of gas can make huge": "Rh(C2H4)2Cp(g) + 1.3 SiH4(g) → 0.33 Rh3Si4(s) + 0.99 CpH(g) + 2 C2H4(g) + 2.2 H2(g)", "route": "One closed route along that cycle's net flows, for one unit of Rh3Si4. Others run beside it, so its net reaction needn't be the balance. On balance this route takes up no H2.", "net": {"reaction": "3 Rh(C2H4)2Cp(g) + 4 SiH4(g) → Rh3Si4(s) + 3 CpH(g) + 6 C2H4(g) + 13/2 H2(g)", "electronic energy, and free energy at 200, 300 and 400 °C with each gas at 1 bar, in eV": {"rev-vdW-DF2": [-4.71, -10.43, -11.55, -12.67], "r²SCAN+rVV10": [-4.45, -10.17, -11.3, -12.41], "optB88-vdW": [-4.29, -10.01, -11.13, -12.25], "RPBE": [-4.84, -10.56, -11.68, -12.8]}, "agreement": "The functionals agree on the sign at 300 °C, where they differ by up to 0.55 eV, or 5% of its mean size.", "by_other_methods": {"about": "Enthalpy at 298 K, partly from measurement. The gases and the solid's free atoms are in each method, in Gaussians, with rev-vdW-DF2's vibrations. The atoms condense by their elements' measured enthalpies of sublimation (CRC Handbook, 2000), and a compound forms from its elements in rev-vdW-DF2. It has no spin–orbit coupling, whose lowering of a heavy atom would put deposition further downhill. No rate or simulation uses it. Against the tabulated enthalpies of 12 reductions of gaseous halides and oxides by H₂, the mean absolute error was 0.46 eV (20% of the mean size) in ωB97M-V, 0.55 (23%) in ωB97M(2) and 0.35 (15%) in CCSD(T). So ωB97M-V missed our pass mark (0.5 eV and 15%). On the 26 reactions by which the slabs' methods were checked, the mean absolute error was 0.72 eV (21% of the mean size) in ωB97M-V, 0.85 (25%) in ωB97M(2) and 0.32 (9.4%) in CCSD(T). On the 3 that burn ligands, the mean absolute error was 1.68 eV (2.7% of the mean size) in ωB97M-V, 1.68 (2.7%) in ωB97M(2) and 0.32 (2.1%) in CCSD(T) (on the 1 that gave a value). No scored case had Rh or Ir.", "enthalpy_at_25_°C_eV": {"CCSD(T)": -5.43, "ωB97M-V": -6.28, "ωB97M(2)": -4.23}}}, "doses": [{"dose": "Rh(C2H4)2Cp", "sum": "3 Rh(C2H4)2Cp(g) + 3 Si* → 3 RhSi(s) + 3/2 CpH(g) + 3/2 cyclo[CCHCHCHCH]* + 6 C2H4(g)", "steps": [{"step": "Rh(C2H4)2Cp(g) → Rh(C2H4)2(Cp)*", "times": "3", "rev-vdW-DF2": [-0.96, 0.0, 3.7, 3.7, 3.7], "r²SCAN+rVV10": [-1.12, 0.0, 3.7, 3.7, 3.7], "optB88-vdW": [-1.07, 0.0, 3.7, 3.7, 3.7], "RPBE": [0.36, 0.36, -6.0, -5.1, -4.4]}, {"step": "Rh(C2H4)2(Cp)* → Rh(C2H4)(Cp)* + C2H4*", "times": "3", "rev-vdW-DF2": [-1.66, 0.57, 8.7, 9.7, 10.4], "r²SCAN+rVV10": [-1.84, 0.61, 8.3, 9.4, 10.2], "optB88-vdW": [-1.64, 0.45, 10.0, 10.8, 11.3], "RPBE": [-1.43, 0.55, 8.9, 9.9, 10.6], "bonds_at_the_saddle": "Rh–C 2.96 Å", "log10_prefactor": 14.7}, {"step": "Rh(C2H4)(Cp)* → Rh(Cp)* + C2H4*", "times": "3", "rev-vdW-DF2": [-0.68, 0.54, 8.4, 9.4, 10.1], "r²SCAN+rVV10": [-0.73, 0.58, 8.0, 9.1, 9.9], "optB88-vdW": [-0.72, 0.47, 9.3, 10.1, 10.7], "RPBE": [-1.12, 0.38, 10.2, 10.9, 11.4], "bonds_at_the_saddle": "Rh–C 2.85 Å", "log10_prefactor": 14.2}, {"step": "Rh(Cp)* → Rh(cyclo[CCHCHCHCH])* + H*", "times": "3", "rev-vdW-DF2": [0.37, 1.66, -4.0, -1.1, 0.9], "r²SCAN+rVV10": [0.38, 1.82, -5.6, -2.5, -0.3], "optB88-vdW": [0.35, 1.7, -4.4, -1.5, 0.6], "RPBE": [0.83, 2.05, -8.1, -4.5, -2.0], "bonds_at_the_saddle": "C–H 1.75 Å", "log10_prefactor": 13.5}, {"step": "Rh(cyclo[CCHCHCHCH])* → Rh* + cyclo[CCHCHCHCH]*", "times": "3", "rev-vdW-DF2": [1.17, 1.65, -3.7, -0.7, 1.4], "r²SCAN+rVV10": [1.27, 1.78, -5.1, -1.9, 0.4], "optB88-vdW": [1.08, 1.58, -3.0, -0.2, 1.9], "RPBE": [1.17, 1.59, -3.1, -0.2, 1.8], "bonds_at_the_saddle": "Rh–C 2.51 Å", "log10_prefactor": 13.8}, {"step": "cyclo[CCHCHCHCH]* + H* → (Cp)*", "times": "3/2", "rev-vdW-DF2": [-0.29, 0.89, 4.0, 5.6, 6.7], "r²SCAN+rVV10": [-0.2, 1.11, 1.7, 3.7, 5.1], "optB88-vdW": [-0.28, 0.99, 3.0, 4.8, 6.0], "RPBE": [-0.39, 1.0, 2.9, 4.7, 5.9], "bonds_at_the_saddle": "C–H 1.78 Å", "log10_prefactor": 13.5}, {"step": "(Cp)* + H* → CpH*", "times": "3/2", "rev-vdW-DF2": [-0.48, 0.59, 6.4, 7.4, 8.1], "r²SCAN+rVV10": [-0.51, 0.64, 6.0, 7.0, 7.8], "optB88-vdW": [-0.42, 0.74, 4.9, 6.1, 7.0], "RPBE": [-0.36, 0.81, 4.1, 5.5, 6.4], "bonds_at_the_saddle": "C–H 1.64 Å", "log10_prefactor": 12.6}, {"step": "CpH* → CpH(g)", "times": "3/2", "rev-vdW-DF2": [1.77, 1.77, 0.4, 3.5, 5.7], "r²SCAN+rVV10": [2.01, 2.01, -2.1, 1.4, 3.9], "optB88-vdW": [1.75, 1.75, 0.6, 3.7, 5.8], "RPBE": [0.64, 0.64, 12.4, 13.1, 13.1], "log10_prefactor": 19.1}, {"step": "C2H4* → C2H4(g)", "times": "6", "rev-vdW-DF2": [1.03, 1.03, 6.6, 8.4, 9.7], "r²SCAN+rVV10": [1.18, 1.18, 5.0, 7.1, 8.5], "optB88-vdW": [1.08, 1.08, 6.2, 8.1, 9.3], "RPBE": [0.53, 0.53, 12.0, 12.9, 13.1], "log10_prefactor": 17.5}, {"step": "Rh* → Rh(s)", "times": "3", "reaction_energy_eV": {"rev-vdW-DF2": -0.7, "r²SCAN+rVV10": -0.77, "optB88-vdW": -0.65, "RPBE": -0.54}}, {"step": "3/4 Rh(s) + Si* → 1/4 Rh3Si4(s)", "times": "4", "reaction_energy_eV": {"rev-vdW-DF2": -0.84, "r²SCAN+rVV10": -1.01, "optB88-vdW": -0.78, "RPBE": -0.84}}, {"step": "Rh3Si4(s) → 3 RhSi(s) + Si*", "reaction_energy_eV": {"rev-vdW-DF2": -0.31, "r²SCAN+rVV10": -0.2, "optB88-vdW": -0.33, "RPBE": -0.3}}]}, {"dose": "SiH4", "sum": "3 RhSi(s) + 3/2 cyclo[CCHCHCHCH]* + 4 SiH4(g) → Rh3Si4(s) + 3/2 CpH(g) + 13/2 H2(g) + 3 Si*", "steps": [{"step": "SiH4(g) → SiH4*", "times": "4", "rev-vdW-DF2": [-0.42, 0.0, 5.2, 5.1, 5.1], "r²SCAN+rVV10": [-0.51, 0.0, 5.2, 5.1, 5.1], "optB88-vdW": [-0.37, 0.0, 5.2, 5.1, 5.1], "RPBE": [0.14, 0.14, 1.1, 1.6, 1.9]}, {"step": "SiH4* → SiH3* + H*", "times": "4", "rev-vdW-DF2": [-1.01, 0.09, 12.1, 12.3, 12.4], "r²SCAN+rVV10": [-1.13, 0.12, 11.8, 12.0, 12.2], "optB88-vdW": [-0.97, 0.05, 12.5, 12.6, 12.7], "RPBE": [-0.95, 0.05, 12.5, 12.6, 12.7], "bonds_at_the_saddle": "Si–H 1.60 Å", "log10_prefactor": 13.1}, {"step": "SiH3* → SiH2* + H*", "times": "4", "rev-vdW-DF2": [-0.09, 0.2, 11.1, 11.4, 11.6], "r²SCAN+rVV10": [-0.11, 0.19, 11.1, 11.4, 11.7], "optB88-vdW": [-0.14, 0.19, 11.1, 11.4, 11.7], "RPBE": [-0.1, 0.2, 11.0, 11.4, 11.6], "bonds_at_the_saddle": "Si–H 1.99 Å", "log10_prefactor": 13.1}, {"step": "SiH2* → SiH* + H*", "times": "4", "rev-vdW-DF2": [0.03, 0.46, 8.1, 8.9, 9.5], "r²SCAN+rVV10": [0.0, 0.49, 7.8, 8.7, 9.3], "optB88-vdW": [0.04, 0.52, 7.4, 8.3, 9.0], "RPBE": [-0.13, 0.36, 9.2, 9.8, 10.2], "bonds_at_the_saddle": "Si–H 1.71 Å", "log10_prefactor": 12.9}, {"step": "SiH* → Si* + H*", "times": "4", "rev-vdW-DF2": [-0.23, 0.35, 9.7, 10.3, 10.7], "r²SCAN+rVV10": [-0.21, 0.38, 9.4, 10.1, 10.5], "optB88-vdW": [-0.28, 0.38, 9.4, 10.1, 10.5], "RPBE": [-0.21, 0.4, 9.1, 9.8, 10.3], "bonds_at_the_saddle": "Si–H 1.58 Å", "log10_prefactor": 13.4}, {"step": "cyclo[CCHCHCHCH]* + H* → (Cp)*", "times": "3/2", "values": "as above"}, {"step": "(Cp)* + H* → CpH*", "times": "3/2", "values": "as above"}, {"step": "CpH* → CpH(g)", "times": "3/2", "values": "as above"}, {"step": "3 RhSi(s) + Si* → Rh3Si4(s)", "reaction_energy_eV": {"rev-vdW-DF2": 0.31, "r²SCAN+rVV10": 0.2, "optB88-vdW": 0.33, "RPBE": 0.3}}, {"step": "2 H* → H2*", "times": "13/2", "note": "Its top is the highest of several saddles.", "rev-vdW-DF2": [0.52, 0.73, 6.4, 7.7, 8.5], "r²SCAN+rVV10": [0.69, 0.84, 5.3, 6.7, 7.7], "optB88-vdW": [0.55, 0.88, 4.9, 6.4, 7.5], "RPBE": [0.46, 0.84, 5.3, 6.7, 7.7], "bonds_at_the_saddle": "H–H 1.30 Å", "log10_prefactor": 14.1}, {"step": "H2* → H2(g)", "times": "13/2", "rev-vdW-DF2": [0.05, 0.05, 11.7, 11.7, 11.6], "r²SCAN+rVV10": [0.05, 0.05, 11.7, 11.7, 11.6], "optB88-vdW": [0.07, 0.07, 11.6, 11.5, 11.5], "RPBE": [-0.01, 0.0, 12.4, 12.3, 12.1], "log10_prefactor": 12.2}]}]}, "competing_reactions": {"fastest_steps_of_each_reactant_and_ligand": {"Rh(C2H4)2(Cp)*": [{"step": "Rh(C2H4)2(Cp)* → Rh(C2H4)2Cp(g)", "rev-vdW-DF2": [0.96, 0.96, 8.6, 10.2, 11.3], "r²SCAN+rVV10": [1.12, 1.12, 6.9, 8.8, 10.1], "optB88-vdW": [1.07, 1.07, 7.4, 9.2, 10.4], "RPBE": [-0.36, 0.0, 13.0, 13.1, 13.1], "log10_prefactor": 18.7}, {"step": "Rh(C2H4)2(Cp)* → Rh(C2H4)(Cp)* + C2H4*", "values": "as above"}, {"step": "Rh(C2H4)2(Cp)* → Rh(cyclo[CCHCHCHCH])(C2H4)2* + H*", "rev-vdW-DF2": [-1.05, 0.64, 7.6, 8.5, 9.1], "r²SCAN+rVV10": [-1.13, 0.63, 7.8, 8.7, 9.3], "optB88-vdW": [-0.95, 0.71, 6.9, 7.9, 8.7], "RPBE": [-0.25, 0.65, 7.5, 8.4, 9.1], "bonds_at_the_saddle": "C–H 1.51 Å", "log10_prefactor": 14.2}], "SiH4*": [{"step": "SiH4* → SiH3* + H*", "values": "as above"}, {"step": "SiH4* → SiH4(g)", "rev-vdW-DF2": [0.42, 0.42, 11.1, 11.7, 12.1], "r²SCAN+rVV10": [0.51, 0.51, 10.1, 10.9, 11.5], "optB88-vdW": [0.37, 0.37, 11.6, 12.2, 12.5], "RPBE": [-0.14, 0.0, 13.0, 13.1, 13.1], "log10_prefactor": 15.4}], "H2*": [{"step": "H2* → H2(g)", "values": "as above"}, {"step": "H2* → 2 H*", "note": "Its top is the highest of several saddles.", "rev-vdW-DF2": [-0.52, 0.21, 8.6, 8.8, 9.0], "r²SCAN+rVV10": [-0.69, 0.15, 9.3, 9.4, 9.5], "optB88-vdW": [-0.55, 0.32, 7.4, 7.8, 8.1], "RPBE": [-0.46, 0.39, 6.7, 7.3, 7.7], "bonds_at_the_saddle": "H–H 1.30 Å", "log10_prefactor": 10.7}], "C2H4*": [{"step": "C2H4* → C2H4(g)", "values": "as above"}, {"step": "C2H4* → CH2CH* + H*", "rev-vdW-DF2": [0.37, 0.89, 4.9, 6.3, 7.3], "r²SCAN+rVV10": [0.35, 0.9, 4.8, 6.2, 7.2], "optB88-vdW": [0.33, 1.02, 3.5, 5.1, 6.3], "RPBE": [0.31, 1.12, 2.4, 4.2, 5.5], "bonds_at_the_saddle": "C–H 1.69 Å", "log10_prefactor": 14.1}, {"step": "C2H4* → 2 CH2*", "rev-vdW-DF2": [0.51, 1.67, -4.1, -1.1, 1.1], "r²SCAN+rVV10": [0.45, 1.79, -5.4, -2.1, 0.2], "optB88-vdW": [0.58, 1.76, -5.1, -1.9, 0.4], "RPBE": [0.75, 1.93, -6.9, -3.4, -0.9], "bonds_at_the_saddle": "C–C 2.08 Å", "log10_prefactor": 13.6}], "(Cp)*": [{"step": "(Cp)* → cyclo[CCHCHCHCH]* + H*", "rev-vdW-DF2": [0.29, 1.19, 1.5, 3.4, 4.8], "r²SCAN+rVV10": [0.2, 1.31, 0.2, 2.4, 3.9], "optB88-vdW": [0.28, 1.27, 0.6, 2.8, 4.3], "RPBE": [0.39, 1.39, -0.6, 1.7, 3.4], "bonds_at_the_saddle": "C–H 1.78 Å", "log10_prefactor": 13.9}, {"step": "(Cp)* → CHCHCHCHCH*", "rev-vdW-DF2": [0.46, 1.84, -6.0, -2.7, -0.4], "r²SCAN+rVV10": [0.33, 1.9, -6.7, -3.3, -0.9], "optB88-vdW": [0.52, 1.81, -5.7, -2.5, -0.2], "RPBE": [0.79, 1.83, -5.9, -2.6, -0.4], "bonds_at_the_saddle": "C–C 2.73 Å", "log10_prefactor": 13.4}]}, "the_precursor_alone": {"about": "One dose and purge of the precursor on the clean face at 400 °C, in rev-vdW-DF2's simulation.", "gases_given_off_less_taken_up_per_nm2": {"C2H4(g)": 7.7, "Rh(C2H4)2Cp(g)": -3.9, "CpH(g)": 1.1, "H2(g)": 0.84, "C2H2(g)": 0.12}, "left_on_each_nm2": {"cyclo[CCHCHCHCH]*": 2.1, "Rh(cyclo[CCHCHCHCH])*": 0.58, "CHCHCH*": 0.11}, "one_of_its_routes": "Rh(C2H4)2Cp(g) → Rh(cyclo[CCHCHCHCH])* + 2 C2H4(g) + 1/2 H2(g)", "steps": [{"step": "Rh(C2H4)2Cp(g) → Rh(C2H4)2(Cp)*", "values": "as above"}, {"step": "Rh(C2H4)2(Cp)* → Rh(C2H4)(Cp)* + C2H4*", "values": "as above"}, {"step": "Rh(C2H4)(Cp)* → Rh(Cp)* + C2H4*", "values": "as above"}, {"step": "Rh(Cp)* → Rh(cyclo[CCHCHCHCH])* + H*", "values": "as above"}, {"step": "C2H4* → C2H4(g)", "times": "2", "values": "as above"}, {"step": "2 H* → H2*", "times": "1/2", "values": "as above"}, {"step": "H2* → H2(g)", "times": "1/2", "values": "as above"}]}, "by_thermodynamics": {"about": "Each reactant's most favourable overall reaction by itself or with the film, whatever its rate, among the calculated solids and this network's gases, by rev-vdW-DF2's free energy at 300 °C.", "Rh(C2H4)2Cp": {"reaction": "3/2 RhSi(s) + Rh(C2H4)2Cp(g) → 1/2 Rh5Si3(s) + 23/4 C(s) + 13/4 CH4(g)", "electronic energy, and free energy at 200, 300 and 400 °C with each gas at 1 bar, in eV": {"rev-vdW-DF2": [-5.26, -6.59, -6.85, -7.08], "r²SCAN+rVV10": [-5.41, -6.74, -7.0, -7.24], "optB88-vdW": [-5.3, -6.63, -6.89, -7.13], "RPBE": [-4.54, -5.87, -6.13, -6.37]}, "agreement": "The functionals agree on the sign at 300 °C, where they differ by up to 0.87 eV, or 13% of its mean size."}, "SiH4": {"reaction": "3 RhSi(s) + SiH4(g) → Rh3Si4(s) + 2 H2(g)", "electronic energy, and free energy at 200, 300 and 400 °C with each gas at 1 bar, in eV": {"rev-vdW-DF2": [-0.26, -0.77, -0.87, -0.97], "r²SCAN+rVV10": [-0.26, -0.77, -0.87, -0.97], "optB88-vdW": [-0.15, -0.66, -0.75, -0.85], "RPBE": [-0.06, -0.58, -0.67, -0.77]}, "agreement": "The functionals agree on the sign at 300 °C, where they differ by up to 0.20 eV, or 25% of its mean size."}, "H2": "none"}, "decomposition_in_the_gas": {"method": "Single points in Gaussian bases in our DFT code, on PBE0-D3(BJ) structures, for the single steps that a search with the learned potential OrbMol-v2 found likeliest. Saddles have transition-state theory's rates, and bonds that break without one a ceiling, from rejoining at every collision. The rates are for 10 Pa of the vapour in 100 Pa of N2, and are forward ones alone, so less is lost where the products rejoin. Surfaces, chains and routes of several steps aren't counted, and can be far faster. Against 5 measured rates of silanes' and aluminium alkyls' eliminations at high pressure, the rates were off by a mean factor of 18.1 in ωB97M-V, 19.8 in PBE0-D3(BJ) and 86.0 in r²SCAN-D4. As free-energy barriers, in ωB97M-V, 8 differences between them of over 0.2 eV (0.68 on average) were 29% off, and 100% had the right sign. So ωB97M-V missed our pass mark (tenfold, with differences under 50% off and 85% right in sign). No transition metal's rate was checked, nor the slowing at low pressure. These rates aren't in the simulation.", "Rh(C2H4)2Cp": {"fastest_at_400_°C": "Rh(C2H4)2Cp → Rh(C2H4)Cp + C2H4", "log10 of a ceiling on the calculated channels' forward rate per second at 200, 300 and 400 °C": {"ωB97M-V": [0.8, 3.8, 5.6], "PBE0-D3(BJ)": [-0.7, 2.6, 4.8], "r²SCAN-D4": [-1.7, 1.7, 4.1], "ωB97M(2)": [-1.8, 1.7, 4.1], "CCSD(T)": [-0.9, 2.4, 4.7]}}, "SiH4": {"fastest_at_400_°C": "SiH4 → SiH2 + H2", "doubts": ["This molecule is one of the check's. At 837 °C and high pressure, ωB97M-V's rate for single molecules is 7.4 times too slow."], "log10 of the calculated channels' forward rate per second at 200, 300 and 400 °C": {"ωB97M-V": [-13.9, -9.4, -6.3], "PBE0-D3(BJ)": [-14.8, -10.2, -6.9], "r²SCAN-D4": [-15.2, -10.5, -7.2], "ωB97M(2)": [-14.9, -10.2, -7.0], "CCSD(T)": [-14.4, -9.8, -6.7]}}, "H2": {"fastest_at_400_°C": "H2 → 2 H", "log10 of a ceiling on the calculated channels' forward rate per second at 200, 300 and 400 °C": {"ωB97M-V": [-39.8, -31.6, -25.8], "PBE0-D3(BJ)": [-38.0, -30.1, -24.5], "r²SCAN-D4": [-39.4, -31.3, -25.6], "ωB97M(2)": [-39.8, -31.6, -25.8], "CCSD(T)": [-40.2, -31.9, -26.1]}}}}, "simulated_growth": {"about": "Simulated every 25 °C. Growth is the metal's atoms a nm² in the last cycle, and counts from 0.15. It's unlimited, as in chemical vapour deposition, if it's over 30 or if a dose of the precursor by itself still deposits over a quarter as much after 200 to 1,900 s of it, on the shared steps, which lack any traps or routes that this cycle's add. That deposit may then still be changing, by tenfold or more. What one reactant deposits otherwise is named at about that share, and etching is a net loss of the metal. Such rates assume an endless supply of gas. Self-limited growth needn't be saturated, since the cycle may clear the residues that stop a reactant by itself. A window is where growth is self-limited, the metal's share of the deposit is within 9 at.% of the film's, the precursor doesn't go on depositing with its residues, and no foreign solid is named. One is named only if it's favoured at the end of every dose (in unlimited growth, of the precursor's), among the elements and the incomplete set of compounds, nearly all binary, that were calculated. The face also has to hold over one atom a nm² of each of its foreign elements, even if only in whole ligands, so a solid may be favoured within a window too. Of several, the one that gains most for each of its atoms is named, though another may be more stable. All four functionals put every checked deposition from a halide, a carbonyl or RuO4 too far uphill, by about half of its enthalpy's mean size, so a lack of growth, or etching, may be false even where they agree.", "doubt": "At 275 and 325 to 650 °C in rev-vdW-DF2; 325 and 375 to 650 °C in r²SCAN+rVV10; 325 to 650 °C in optB88-vdW the deposit's ratio of Si to Rh is over an eighth off 1, so some or all of it is another silicide or the metal, though it counts as RhSi. The precursor's carbon has no sink in the model's main runs, so any that stays shuts the face, and limits the growth by assumption. A lack of deposition by the precursor alone, or a window's upper end, is therefore no sign that it's stable. In the other limit, if its carbon can also become graphite with no barrier, which may be too easy, the precursor alone first goes on depositing at 600 °C in rev-vdW-DF2. Only bare C atoms and chains become graphite, so any other fragments can jam the face, and delay that by over 100 K. In rev-vdW-DF2 at 350 °C more of the metal goes into Rh3Si4 than into RhSi. It counts as the film because the whole deposit is within 9 at.% of its composition. Whether rev-vdW-DF2 has a window rests on which adsorbates are assumed to crowd each other.", "rev-vdW-DF2": {"outcomes": {"50 to 250 °C": "no growth of RhSi", "275 °C": "self-limited growth", "300 °C": "self-limited growth, with solid SiC favoured", "325 to 600 °C": "self-limited growth", "625 to 650 °C": "self-limited growth; a dose converts or removes nearly all of the main solid within reach, so the amounts may depend on that assumed depth"}, "°C": [100, 150, 200, 250, 300, 350, 400], "Rh in a cycle": [0, 0, 0, 0.085, 2.0, 3.3, 4.0], "Si in a cycle": [0, 0, 0, 0.11, 2.7, 4.4, 5.3], "Rh from the precursor alone, with no sink for its carbon": [0, 0, 0, 0.027, 0.0061, 0, 0], "Rh from the precursor alone, if its residues can form solids, and its carbon graphite, with no barrier": [0, 0, 0, 0.027, 0.0061, 0, 0], "C left in broken ligands by its first dose": [1.3, 1.0, 0.86, 0.94, 4.7, 12, 14], "at_250_°C_where_the_cycles_give_no_growth": {"left_on_each_nm2": {"Si*": 15, "Rh(Cp)*": 2.2, "Rh(cyclo[CCHCHCHCH])*": 0.23}, "most_limiting_step": "Rh(cyclo[CCHCHCHCH])* → Rh* + cyclo[CCHCHCHCH]*, in the dose and purge of SiH4. Its barrier on the bare face is 1.65 eV. Made ten times faster both ways, it raises the growth a few cycles later from 0.085 to 0.26, the most of 20 tried that pile up no residue. Over the last 20 of 200 more cycles the mean growth is 0.26 with that haste, and 0.085 without. It makes a bare adatom, which real growth may not need."}}, "r²SCAN+rVV10": {"outcomes": {"50 to 300 °C": "no growth of RhSi", "325 °C": "self-limited growth", "350 °C": "self-limited growth, with solid SiC favoured", "375 to 650 °C": "self-limited growth"}, "°C": [100, 150, 200, 250, 300, 350, 400], "Rh in a cycle": [0, 0, 0, 0, 0.082, 1.9, 3.1], "Si in a cycle": [0, 0, 0, 0, 0.11, 2.5, 4.1], "Rh from the precursor alone, with no sink for its carbon": [0, 0, 0, 0, 0.025, 0.0088, 0], "Rh from the precursor alone, if its residues can form solids, and its carbon graphite, with no barrier": [0, 0, 0, 0, 0.025, 0.0088, 0], "C left in broken ligands by its first dose": [4.0, 3.1, 2.4, 2.1, 2.0, 4.5, 12], "at_300_°C_where_the_cycles_give_no_growth": {"left_on_each_nm2": {"Si*": 15, "Rh(Cp)*": 2.4, "Rh(cyclo[CCHCHCHCH])*": 0.092}, "most_limiting_step": "Rh(Cp)* → Rh(cyclo[CCHCHCHCH])* + H*, in the dose and purge of SiH4. Its barrier on the bare face is 1.82 eV. Made ten times faster both ways, it raises the growth a few cycles later from 0.082 to 0.34, the most of 23 tried that pile up no residue. Over the last 20 of 200 more cycles the mean growth is 0.34 with that haste, and 0.082 without."}}, "optB88-vdW": {"outcomes": {"50 to 250 °C": "no growth of RhSi", "275 to 300 °C": "self-limited growth, with solid SiC favoured", "325 to 650 °C": "self-limited growth"}, "°C": [100, 150, 200, 250, 300, 350, 400], "Rh in a cycle": [0, 0, 0, 0.12, 1.8, 3.4, 5.2], "Si in a cycle": [0, 0, 0, 0.15, 2.3, 4.5, 7.0], "Rh from the precursor alone, with no sink for its carbon": [0, 0, 0, 0.027, 0.022, 0.008, 0], "Rh from the precursor alone, if its residues can form solids, and its carbon graphite, with no barrier": [0, 0, 0, 0.027, 0.022, 0.008, 0], "C left in broken ligands by its first dose": [0, 0.0075, 0.014, 0.16, 2.4, 11, 17], "at_250_°C_where_the_cycles_give_no_growth": {"left_on_each_nm2": {"Si*": 15, "Rh(Cp)*": 2.4, "Rh(cyclo[CCHCHCHCH])*": 0.076}, "most_limiting_step": "Rh(Cp)* → Rh(cyclo[CCHCHCHCH])* + H*, in the dose and purge of SiH4. Its barrier on the bare face is 1.70 eV. Made ten times faster both ways, it raises the growth a few cycles later from 0.12 to 0.41, the most of 16 tried that pile up no residue. Over the last 20 of 200 more cycles the mean growth is 0.41 with that haste, and 0.12 without."}}, "RPBE": {"outcomes": {"50 to 650 °C": "no growth of RhSi"}, "°C": [100, 150, 200, 250, 300, 350, 400], "Rh in a cycle": [0, 0, 0, 0, 0, 0, 0], "Si in a cycle": [0, 0, 0, 0, 0, 0, 0], "Rh from the precursor alone, with no sink for its carbon": [0, 0, 0, 0, 0, 0, 0], "Rh from the precursor alone, if its residues can form solids, and its carbon graphite, with no barrier": [0, 0, 0, 0, 0, 0, 0], "still_changing_in_the_last_cycle": "50 °C", "C left in broken ligands by its first dose": [0, 0, 0, 0, 0, 0, 0], "at_400_°C_where_the_cycles_give_no_growth": {"left_on_each_nm2": {"Si*": 15}, "most_limiting_step": "Rh(C2H4)2(Cp)* → Rh(C2H4)(Cp)* + C2H4*, in the dose and purge of Rh(C2H4)2Cp. Its barrier on the bare face is 0.55 eV. Made ten times faster both ways, it raises the growth a few cycles later from 3.4e-06 to 2.3e-05, the most of 20 tried that pile up no residue. Over the last 20 of 200 more cycles the mean growth is 3.2e-05 with that haste, and 3.4e-06 without."}}, "rev-vdW-DF2, if every adsorbate crowds every other": {"50 to 650 °C": "no growth of RhSi"}}, "one_simulated_cycle": {"about": "Cycle 4 of rev-vdW-DF2's simulation at 350 °C, on each nm². Only the largest amounts are given.", "doses": [{"dose": "Rh(C2H4)2Cp", "gases_given_off_less_taken_up": {"C2H4(g)": 6.6, "Rh(C2H4)2Cp(g)": -3.3, "CpH(g)": 1.0, "H2(g)": 0.66, "C2H2(g)": 0.025}, "left_after_its_purge": {"Si*": 13, "cyclo[CCHCHCHCH]*": 2.3}, "change_in_solids": {"RhSi(s)": 5.4, "Rh3Si4(s)": -0.69}}, {"dose": "SiH4", "gases_given_off_less_taken_up": {"H2(g)": 7.0, "SiH4(g)": -4.4, "CpH(g)": 1.9}, "left_after_its_purge": {"Si*": 15, "cyclo[CCHCHCHCH]*": 0.39}, "change_in_solids": {"RhSi(s)": -5.4, "Rh3Si4(s)": 1.8}}, {"dose": "H2", "gases_given_off_less_taken_up": {"H2(g)": -0.43, "CpH(g)": 0.39, "CH3CHCH2(g)": 0.022}, "left_after_its_purge": {"Si*": 15}, "change_in_solids": {}}]}, "simulated_window_up_to_400_°C": {"rev-vdW-DF2": "275 and 325 to 400 °C", "r²SCAN+rVV10": "325 and 375 to 400 °C", "optB88-vdW": "325 to 400 °C", "RPBE": "none", "agreement": "The functionals disagree on whether there is one.", "rev-vdW-DF2, if every adsorbate crowds every other": "none", "what the precursor's own deposition leaves of each window if its carbon can also become graphite with no barrier": {"rev-vdW-DF2": "275 and 325 to 400 °C", "r²SCAN+rVV10": "325 and 375 to 400 °C", "optB88-vdW": "325 to 400 °C"}, "caveat": "Within rev-vdW-DF2's window, a long dose of the precursor by itself favours solid C. It might go on decomposing on that solid, which the model can't show, so a real window may end far lower.", "solids_within_a_cycle": "At 350 °C rev-vdW-DF2 favours solid C after Rh(C2H4)2Cp, by 1.19 eV an atom; and C after SiH4, by 1.08 eV an atom. The model keeps such atoms on top, for another dose to remove, so a real film may be less pure, or that solid.", "self-limited growth, without the window's other conditions": {"rev-vdW-DF2": "275 to 400 °C", "r²SCAN+rVV10": "325 to 400 °C", "optB88-vdW": "275 to 400 °C", "RPBE": "none"}}}